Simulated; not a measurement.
{"formula": "MnGa2TeS3", "space_group": "P1", "property": "band gap", "method": {"name": "HSE06, without phonons or spin–orbit coupling, but for the values that name the coupling", "program": "dft", "known_error": "In our tests on eight chalcogenides of divalent manganese, HSE06 missed the measured gap by 0.3 eV on average, and was about 1 eV too narrow in the one oxide."}, "notes": ["Whether the gap is direct is judged in the zone of the magnetic cell, which is twice as large as the crystal's primitive cell and folds its bands.", "Excitations within a partly filled d shell can absorb light far below this gap.", "That is with the moments along c, and is only an estimate, since a magnet's band edges may be other states in the two methods.", "The remaining notes are on the crystal's structure and ground state.", "r²SCAN can choose the wrong magnetic order, or give one to a crystal that really has none."], "structure": {"cell": {"a": 5.557, "b": 5.757, "c": 6.502, "alpha": 113.34, "beta": 113.66, "gamma": 91.7}, "sites": [["Mn", "1a", 0, 0, 0], ["Ga", "1a", 0.2016, 0.734, 0.4651], ["Ga", "1a", 0.4599, 0.5117, 0.9772], ["Te", "1a", 0.5934, 0.1371, 0.6883], ["S", "1a", 0.1025, 0.6267, 0.7305], ["S", "1a", 0.3428, 0.4016, 0.2333], ["S", "1a", 0.8368, 0.8504, 0.23]], "relaxed_in": "r²SCAN", "starting_structure": "a calculated one from the Open Quantum Materials Database"}, "values": {"band_gap_eV": 2.93, "gap_type": "direct", "least_direct_gap_eV": 2.93, "band_gap_with_spin_orbit_eV": 2.89}, "ground_state": {"method": "r²SCAN", "program": "dft", "energy_above_hull_meV_per_atom": 34, "band_gap_eV": 2.1, "band_gap_with_spin_orbit_eV": 2.06, "magnetic_order": "antiferromagnetic"}, "notes_on_the_results": {"notes": ["The gap with spin–orbit coupling is HSE06's, less the 0.04 eV that the coupling takes from the gap in r²SCAN on this structure."]}, "run_times": {"this_property": ["HSE06 single point with band energies (14 atoms, 24 k-points, bands at 5 k-points, spin-polarised): 80 s on 16 vCPUs (AMD EPYC)."]}}